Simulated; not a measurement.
{"formula": "KAs4O6Cl", "space_group": "P6/mmm", "property": "Seebeck coefficient against doping and temperature", "of": {"carriers": "holes"}, "method": {"name": "Boltzmann equation at a constant relaxation time, on HSE06's bands with spin–orbit coupling, as our own script fitted them to its levels and r²SCAN's", "program": "The DFT code and BoltzTraP2 26.3.1", "known_error": "In our only tests with gaps over 1 eV in r²SCAN, on three oxides and TiCoSb, whose gaps reach 2.2 eV, it fell short of all 14 measured coefficients, typically by a third. Our checks add no k-points between the lines that a note describes, so a value can occasionally be off by several times what they show, above all where many bands cross near an edge, as in a supercell."}, "notes": ["Each mass is that of one parabolic band with as many holes and the same conductivity or Seebeck coefficient.", "The values without an axis are for grains of all orientations side by side.", "While one sign of carrier conducts, the coefficient depends on how the relaxation time changes with energy, and not on its length. The second set of values has scattering in proportion to the density of states, which in doped crystals missed measurements by more, nearly always falling short, and sometimes had the wrong sign.", "Doping only moves the Fermi level in the static crystal's bands, which is crude at 10²¹ per cm³. Phonon drag and polarons are left out, and whether the crystal can be so doped or so heated isn't calculated.", "The remaining notes are on the crystal's structure and ground state.", "The gap in r²SCAN+rVV10 is typically 20 to 30% too narrow, by our tests."], "caution": "Some of these results are doubtful; see the notes after them.", "values": {"net_doping_per_cm3": [1e+18, 1e+19, 1e+20, 1e+21], "seebeck_coefficient_microvolt_per_K": {"300 K": [689, 491, 294, 111], "600 K": [754, 556, 358, 162], "900 K": [787, 589, 390, 192]}, "seebeck_coefficient_with_scattering_by_density_of_states_microvolt_per_K": {"300 K": [653, 455, 258, 76], "600 K": [721, 523, 325, 132], "900 K": [763, 565, 366, 172]}, "seebeck_coefficient_by_axis_microvolt_per_K": {"a": {"300 K": [708, 510, 311, 119], "600 K": [761, 563, 364, 164], "900 K": [788, 590, 391, 191]}, "c": {"300 K": [670, 472, 276, 100], "600 K": [746, 548, 350, 159], "900 K": [786, 588, 389, 194]}}, "conductivity_over_relaxation_time_1e18_per_ohm_m_s": {"300 K": [0.019, 0.19, 1.9, 18], "600 K": [0.016, 0.16, 1.6, 14], "900 K": [0.013, 0.13, 1.3, 12]}, "conductivity_over_relaxation_time_by_axis_1e18_per_ohm_m_s": {"a": {"300 K": [0.014, 0.14, 1.4, 15], "600 K": [0.013, 0.13, 1.3, 12], "900 K": [0.011, 0.11, 1.1, 9.9]}, "c": {"300 K": [0.029, 0.29, 2.8, 23], "600 K": [0.022, 0.22, 2.1, 19], "900 K": [0.017, 0.17, 1.7, 16]}}, "fermi_level_below_the_valence_band_top_eV": {"300 K": [-0.15, -0.09, -0.03, 0.06], "600 K": [-0.35, -0.23, -0.11, 0.03], "900 K": [-0.57, -0.39, -0.21, -0.01]}, "conductivity_mass_in_electron_masses": {"300 K": [1.5, 1.5, 1.5, 1.6], "600 K": [1.8, 1.8, 1.8, 2.0], "900 K": [2.2, 2.2, 2.2, 2.4]}, "seebeck_mass_in_electron_masses": {"300 K": [4.5, 4.5, 4.5, 4.1], "600 K": [3.8, 3.8, 3.7, 3.4], "900 K": [3.2, 3.2, 3.2, 3.0]}, "highest_power_factor_over_relaxation_time_1e10_W_per_m_K2_s": {"300 K": 24, "600 K": 39, "900 K": 44}, "doping_at_that_power_factor_per_cm3": {"300 K": 5e+20, "600 K": 8e+20, "900 K": 1e+21}, "seebeck_coefficient_at_that_power_factor_microvolt_per_K": {"300 K": 162, "600 K": 182, "900 K": 192}, "gap_of_these_bands_eV": 4.67}, "structure": {"cell": {"a": 5.237, "c": 8.738}, "sites": [["K", "1a", 0, 0, 0], ["As", "4h", "1/3", "2/3", 0.2933], ["O", "6i", 0.5, 0, 0.1814], ["Cl", "1b", 0, 0, 0.5]], "relaxed_in": "r²SCAN+rVV10", "starting_structure": "a measured one from the Crystallography Open Database"}, "ground_state": {"method": "r²SCAN+rVV10", "program": "dft", "energy_above_hull_meV_per_atom": 0, "magnetic_order": "none"}, "notes_on_the_results": {"notes": ["The bands are r²SCAN's, corrected by a fit to HSE06's own levels at 38 k-points. Near the edges the fit misses a point that is left out of it by about 2 meV, on average.", "The bands have a gap of 4.67 eV.", "Within 0.3 eV of their top, the valence bands have maxima at Γ (one valley), at L (3 valleys, 0.01 eV lower) and at a point near k = (0.38, 0.06, 0) (6 valleys, 0.24 eV lower). Here k is in the reciprocal axes of the conventional cell. Valleys with a barrier of under 15 meV between them count as one. Where two bands cross, the interpolation can make the crossing look like a valley.", "The sums count the calculated bands' states within 1.2 eV of the band edges, with BoltzTraP2's limit on the Fermi function's argument (fd._FD_XMAX) set to 60. For the second set, our script finds the mean squared velocity at each energy in bins of 0.005 meV, on up to eight randomly shifted k-meshes.", "BoltzTraP2 interpolated the bands from 253 k-points that symmetry leaves distinct, and misses further points near the edges by about 1 meV. The crystal's lattice planes lie up to 8.7 Å apart, so each k-point near a band edge was put on a line of 20 across the zone, at right angles to those planes. As a check, the sums were repeated with lines of half as many, and with a Fourier series that is smoother from one line to the next, each time with other random shifts. That changes the given tables of Seebeck coefficients and conductivities by 1% or less, with a coefficient's size taken as at least 86 μV/K and at most 500.", "The highest power factor is sought among the dopings of 10¹⁷ to 10²¹ per cm³ that give the coefficient the carriers' own sign, and leave the Fermi level within 0.5 eV of the gap. At 900 K it is still rising at one of those limits."]}, "run_times": {"this_property": ["r²SCAN single point, 2 runs (12 atoms): 7 s (75 k-points) and 8 s (245 k-points) on 4 vCPUs (AMD EPYC).", "r²SCAN single point with band energies, 2 runs (12 atoms, 75 k-points): 8 s (bands at 27 k-points) and 13 s (bands at 49 k-points) on 4 vCPUs (AMD EPYC).", "r²SCAN+SOC single point with band energies, 4 runs (12 atoms, 75 k-points): from 4 s (bands at 8 k-points) to 19 s (bands at 111 k-points) on 16 vCPUs (AMD EPYC), summing to 41 s.", "Gaussian-process model of a hybrid's correction to the bands, 3 runs: 1 s each on 4 vCPUs (Intel Xeon), summing to 3 s.", "HSE06+SOC single point with band energies, 2 runs (12 atoms, 32 k-points, light settings): 2.1 min (bands at 12 k-points) and 2.9 min (bands at 18 k-points) on 16 vCPUs (AMD EPYC).", "r²SCAN+SOC single point with band energies, 2 runs (12 atoms, 75 k-points, bands at 80 k-points): 35 to 36 s each on 16 vCPUs (Intel Xeon).", "BoltzTraP2, band interpolation and Boltzmann transport, 3 runs (12 atoms, 8 bands): from 19 s (138 irreducible k-points) to 20 s (253 irreducible k-points) on 4 vCPUs (AMD EPYC), summing to 58 s.", "BoltzTraP2, band interpolation and search for valleys (12 atoms, 8 bands, 99 irreducible k-points): 3 s on 4 vCPUs (AMD EPYC).", "Together these used 2.0 vCPU-hours."]}}